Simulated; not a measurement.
{"formula": "Ca2Al2O5", "space_group": "Ima2", "property": "surface energy and band edges", "of": {"face": "(1 1 0)", "terminations": ["half a plane of Al, with CaO at 0.42 Å beneath it as cut", "half a plane of Al, with CaO at 0.42 Å beneath it as cut"]}, "method": {"name": "r²SCAN on a slab, with HSE06 for the band edges that are marked so", "program": "dft", "known_error": "In our tests on ten faces, ionisation energies were on average 0.4 eV off in HSE06 and 0.8 in r²SCAN, and up to 1.1 and 1.7 too low (MgO), and seven faces' affinities 0.3 and 0.4 eV off on average, and up to 0.9 and 1.2; the surface energy is untested."}, "notes": ["The band edges are the crystal's own, and leave out the face's states in the gap, which either side may hold.", "The cut leaves half of one plane on each side, and a face that ends in a whole plane can have very different values.", "The cut breaks 19.9 Ca–O (2.32 to 2.47 Å) and 7.5 Al–O (1.88 to 2.05 Å) bonds per nm², for the two new faces together.", "The slab's two sides end in the same planes, but their atoms may lie differently, so its energy and stress are their means, and any pair of numbers has one for each.", "The slab is bare and stoichiometric. A learned potential (PET-OMat) chose its cut and starting positions, from which r²SCAN relaxed it, with its middle held. A reconstruction may have been missed.", "The remaining notes are on the crystal's structure and ground state.", "The measured crystal that matches it was made under high pressure, and may be only metastable at normal pressure.", "The gap in r²SCAN is typically 20 to 30% too narrow, by our tests."], "caution": "Some of these results are doubtful; see the notes after them.", "structure": {"cell": {"a": 14.376, "b": 5.403, "c": 5.227}, "sites": [["Ca", "8c", 0.1073, 0.0245, 0], ["Al", "4a", 0, 0, 0.4937], ["Al", "4b", 0.25, 0.5745, 0.043], ["O", "4b", 0.25, 0.6364, 0.3795], ["O", "8c", 0.0103, 0.7477, 0.2448], ["O", "8c", 0.1412, 0.0561, 0.4794]], "relaxed_in": "r²SCAN", "starting_structure": "a measured one from the Crystallography Open Database", "slab": {"atoms": 144, "thickness_A": 20.2, "surface_cell": {"a": 8.11, "b": 10.45, "gamma": 108.8}}}, "values": {"mean_surface_energy_J_per_m2": 1.5, "ionisation_energy_eV": [4.15, 4.13], "electron_affinity_eV": [-0.19, -0.22], "ionisation_energy_hse06_eV": [4.82, 4.79], "electron_affinity_hse06_eV": [-0.49, -0.51], "empty_surface_states_below_conduction_bottom_eV": 1.49, "mean_tensile_surface_stress_averaged_over_directions_N_per_m": -0.7, "outer_atoms_move_out_from_slab_middle_A": [{"Al": -0.65}, {"Al": -0.65}]}, "ground_state": {"method": "r²SCAN", "program": "dft", "energy_above_hull_meV_per_atom": 0, "magnetic_order": "none"}, "notes_on_the_results": {"notes": ["The surface stress isn't converged with thickness: a thinner slab gives -0.4 N/m."]}, "run_times": {"this_property": ["The learned potential PET-OMat, first guess at the structure, which DFT may not use (18 atoms): 7 s on 4 vCPUs (Intel Xeon).", "The learned potential PET-OMat, screening and relaxations of candidate slabs, 5 runs (at most 128 atoms): from 2.1 min (1 face) to 7.6 min (12 faces) on 16 vCPUs, summing to 20 min.", "r²SCAN single point, 17 runs: from 24 s (18 atoms, 1,100 k-points) to 12 min (90 atoms, 55 k-points, cell with vacuum) on 16 vCPUs, summing to 47 min.", "r²SCAN single point, 5 runs: from 9 s (18 atoms, 56 k-points) to 45 s (36 atoms, 30 k-points) on 4 vCPUs, summing to 1.8 min.", "r²SCAN single point (144 atoms, 42 k-points, cell with vacuum): 9.7 min on 32 vCPUs (AMD EPYC).", "r²SCAN relaxation in a fixed cell, 2 runs (4 k-points, cell with vacuum): 2.6 min (108 atoms, 5 steps) and 6.4 min (144 atoms, 7 steps) on 16 vCPUs (AMD EPYC).", "r²SCAN single point with band energies (144 atoms, 6 k-points, bands at 17 k-points, cell with vacuum): 9.4 min on 16 vCPUs (AMD EPYC).", "r²SCAN single point with band energies (18 atoms, 32 k-points, bands at 1 k-point): 14 s on 4 vCPUs (Intel Xeon).", "HSE06 single point with band energies (18 atoms, 32 k-points, bands at 1 k-point): 41 s on 16 vCPUs (Intel Xeon).", "HSE06 single point (108 atoms, 4 k-points, cell with vacuum): 26 min on 32 vCPUs (AMD EPYC).", "Together these used 42 vCPU-hours.", "These runs were for 5 cuts of its faces together."]}}